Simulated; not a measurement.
{"formula": "CaScCu2Ga2", "space_group": "P-3m1", "property": "plasma frequency and Fermi velocity", "method": {"name": "r²SCAN", "program": "The DFT code and BoltzTraP2 26.3.1", "known_error": "In our tests on 28 metals, its plasma frequencies missed the measured ones by 13% in the median and were mostly too high, most of all in the magnets Fe and FeSn, at 1.7 and 2.6 times the measured."}, "notes": ["BoltzTraP2 interpolated the bands from 238 irreducible k-points. The sums over the Fermi surface are at 300 K, without spin–orbit coupling. The plasma frequency is Drude's, unscreened. All electrons are taken to have one mean free path λ, which isn't calculated. Correlations that make electrons heavier are left out."], "values": {"plasma_frequency_eV": 4.48, "rms_fermi_velocity_1e5_m_per_s": 6.25, "resistivity_times_mean_free_path_1e-16_ohm_m2": 15.9, "lowest_plasma_frequency_eV": 3.73, "highest_plasma_frequency_eV": 4.81, "resistivity_times_mean_free_path_along_best_axis_1e-16_ohm_m2": 14.3, "resistivity_times_mean_free_path_along_worst_axis_1e-16_ohm_m2": 20.7}, "structure": {"cell": {"a": 4.301, "c": 6.926}, "sites": [["Ca", "1a", 0, 0, 0], ["Sc", "1b", 0, 0, 0.5], ["Cu", "2d", "1/3", "2/3", 0.3081], ["Ga", "2d", "1/3", "2/3", 0.7011]], "relaxed_in": "r²SCAN", "starting_structure": "a calculated one from the Alexandria database"}, "ground_state": {"method": "r²SCAN", "program": "dft", "energy_above_hull_meV_per_atom": 0, "magnetic_order": "none"}, "notes_on_the_results": {"notes": ["The plasma frequency is 4.81 eV in the ab plane and 3.73 along c, with a root mean square of 4.48. On their own k-mesh, these sums have 0.36 states per eV and atom at the Fermi level.", "The resistivity times λ is 14.3 × 10⁻¹⁶ Ω m² in the ab plane and 20.7 along c, with a harmonic mean of 15.9."]}, "run_times": {"this_property": ["r²SCAN single point with band energies, 2 runs (6 atoms, 450 k-points): 12 s (bands at 94 k-points) and 19 s (bands at 238 k-points) on 4 vCPUs (AMD EPYC).", "r²SCAN single point with band energies (6 atoms, 450 k-points, bands at 320 k-points): 10 s on 16 vCPUs (AMD EPYC).", "BoltzTraP2, band interpolation and Boltzmann transport, 2 runs (6 atoms, 5 bands): 5 s (94 irreducible k-points) and 6 s (238 irreducible k-points) on 4 vCPUs (AMD EPYC).", "Together these used 5.5 vCPU-minutes."]}}